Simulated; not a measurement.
{"formula": "Cs3CdIn3Br8", "space_group": "R-3m", "property": "electric field gradients and quadrupole couplings", "method": {"name": "r²SCAN+rVV10", "program": "dft", "known_error": "In our tests on 74 crystals, 83 quadrupole couplings of various elements lay typically 10% from the measured ones, and within 25% four times in five, though small ones can be far off."}, "notes": ["The gradients are for atoms at rest. Vzz is the tensor's principal value of largest size. A coupling is the size of eQVzz/h, for the isotope's tabulated quadrupole moment Q (Stone, IAEA, INDC(NDS)-0833, 2021). A site's number counts its element's sites in the structure's order.", "Spin–orbit coupling is left out, which can move the gradients at and beside In. In our tests it moved some heavy elements' by next to nothing, and Bi's in Bi₂Se₃ by over half.", "The remaining notes are on the crystal's structure and ground state.", "The gap of a halide in r²SCAN+rVV10 is typically 25 to 35% too narrow, by our tests."], "values": {"sites": {"Cs": {"Vzz_1e21_V_per_m2": 6.25, "asymmetry": 0.6, "isotope": "133Cs", "quadrupole_coupling_size_MHz": 0.518, "highest_NQR_line_MHz": 0.107}, "Cd": {"Vzz_1e21_V_per_m2": -0.48, "asymmetry": 0.0}, "In": {"Vzz_1e21_V_per_m2": -2.69, "asymmetry": 0.66, "isotope": "115In", "quadrupole_coupling_size_MHz": 50.3, "highest_NQR_line_MHz": 8.08}, "Br1": {"Vzz_1e21_V_per_m2": -2.89, "asymmetry": 0.0, "Vzz_axis": "along c", "isotope": "79Br", "quadrupole_coupling_size_MHz": 21.6, "highest_NQR_line_MHz": 10.8}, "Br2": {"Vzz_1e21_V_per_m2": 10.9, "asymmetry": 0.27, "Vzz_axis": "towards a neighbouring Cd", "isotope": "79Br", "quadrupole_coupling_size_MHz": 81.7, "highest_NQR_line_MHz": 41.3}}}, "structure": {"cell": {"a": 9.914, "c": 22.078}, "sites": [["Cs", "9d", 0.5, 0, 0.5], ["Cd", "3b", 0, 0, 0.5], ["In", "9e", 0.5, 0, 0], ["Br", "6c", 0, 0, 0.2595], ["Br", "18h", 0.1331, 0.8669, 0.5745]], "relaxed_in": "r²SCAN+rVV10", "starting_structure": "a calculated one from the Alexandria database"}, "ground_state": {"method": "r²SCAN+rVV10", "program": "dft", "energy_above_hull_meV_per_atom": 98, "magnetic_order": "none"}, "notes_on_the_results": {"notes": ["By Löwdin's projections, Br1's p orbital along the axis of Vzz holds 1.81 electrons, and the two across it 1.78 each on average; Br2's p orbital along the axis of Vzz holds 1.83 electrons, and the two across it 1.83 each on average. These counts move charge from anions to cations, so they compare only between sites with like neighbours, and to about 0.03 electron. In our tests an imbalance of under 0.2 electron followed the gradient poorly."]}, "run_times": {"this_property": ["r²SCAN+rVV10 single point with electric field gradients (15 atoms, 4×4×4 k-mesh): 41 s on 4 vCPUs (Intel Xeon).", "r²SCAN+rVV10 single point (15 atoms, 4×4×4 k-mesh): 55 s on 4 vCPUs (Intel Xeon).", "Together these used 6.4 vCPU-minutes."]}}